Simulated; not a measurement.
{"formula": "YIrGa", "space_group": "Pnma", "property": "Bader charges", "method": {"name": "r²SCAN, with Bader's analysis of the density", "program": "our DFT code", "known_error": "In our tests on over 100 crystals, our DFT code's and VASP's mean charges of an element differed by 0.01 e in the median, and by about 0.3 e at most, in perchlorates, where our DFT code's match a calculation with all the electrons."}, "notes": ["A Bader charge is not an oxidation state: in a salt it's usually smaller, and in an alloy it also counts how the atoms share the space.", "Our own script averages the atoms' charges, and gives any maximum of the density on a bond between two like atoms of a non-metal or metalloid to those atoms.", "Electrons between the atoms, as in an electride, count as an atom's unless the density has a maximum there.", "The values leave out spin–orbit coupling.", "The remaining notes are on the crystal's structure and ground state.", "A crystal with this formula and space group has been made, but this one began from another, predicted structure, and needn't have the same arrangement of atoms."], "caution": "The crystal's structure or ground state is in some doubt; see the notes after the results.", "structure": {"cell": {"a": 7.02, "b": 4.435, "c": 7.309}, "sites": [["Y", "4c", 0.0108, 0.25, 0.1935], ["Ir", "4c", 0.3322, 0.25, 0.9335], ["Ga", "4c", 0.1961, 0.25, 0.6051]], "relaxed_in": "r²SCAN", "starting_structure": "a calculated one from the Open Quantum Materials Database"}, "values": {"mean_charges_e": {"Y": 1.71, "Ir": -1.76, "Ga": 0.05}, "mean_basin_volumes_Å3": {"Y": 14.9, "Ir": 26.3, "Ga": 15.7}}, "ground_state": {"method": "r²SCAN", "program": "our DFT code", "energy_above_hull_meV_per_atom": 10, "magnetic_order": "none"}, "notes_on_the_results": {"notes": ["The remaining notes are on the crystal's structure and ground state.", "The crystal lies 10 meV per atom above another structure of this formula, one from the Materials Project in space group Pnma too but with its atoms arranged differently."]}, "run_times": {"this_property": ["Our DFT code, r²SCAN single point with Bader charges (12 atoms, 400 k-points): 15 s on 16 vCPUs (AMD EPYC)."]}}